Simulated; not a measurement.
{"formula": "SrCa2MgNi", "space_group": "P4/mmm", "property": "orbital make-up of the electronic states", "method": {"name": "r²SCAN, with Löwdin's projections of the states", "program": "our DFT code", "known_error": "In our tests on 61 crystals, our DFT code and VASP agreed within 0.05 eV on a centre and 1 point on a share nine times in ten, but another choice of orbitals often changes a share by 10 to 60% of itself, and typically moves a centre by 0.1 eV, or by 0.3 for an early metal's d and 0.7 for a metal's p."}, "notes": ["Our DFT code projects the states on free atoms' orbitals, made orthogonal by Löwdin's method, and our own script averages over energy, so counts and shares are approximate.", "A shell's centre is the mean energy of the middle 80% of its filled states, over all its element's atoms, and its marks are the means around their 10% and 90% points. Its count includes its share of the bonds, so a formally empty shell has one too.", "Energies are from the Fermi level, and states are counted down to −12 eV. A shell may have gaps between its marks, so its centre is a mean and needn't be a level. Weight in a distant band can pull a mark far out, and the centre too.", "Densities of states are of both spins, and are converged to about 5%, except beside narrow peaks and in dips. Those at the Fermi level are averaged over about 0.1 eV, so beside a steep edge they take in its tail.", "The rest of the states lies in shells that aren't named, such as most elements' outer s, or in no orbital, as between the atoms. Most metals' empty p shells aren't projected on, so their neighbours' counts and shares take in part of that weight.", "The empty d shells of Sr and Ca are projected on for the shares, and not for the counts.", "The d shells of Sr and Ca are wide enough to take in part of the neighbours' states, so their weight at the Fermi level can be too high.", "The remaining notes are on the crystal's structure and ground state.", "r²SCAN can give a metal moments that are too large, or that the real one lacks, and can choose the wrong order."], "values": {"filled_shells": {"Ni 3d": {"electrons_per_atom": 9.2, "centre_eV": -1.55, "lower_mark_eV": -1.8, "upper_mark_eV": -1.2}}, "states_at_the_fermi_level_per_eV_per_atom": 0.57, "mean_states_per_eV_per_atom_in_ranges_from_the_fermi_level": {"−1.5 to 0 eV": 1.03, "−0.3 to 0 eV": 0.6, "0 to 0.3 eV": 0.57, "0 to 1.5 eV": 0.77}, "shares_at_the_fermi_level_percent": {"Sr 4d": 27, "Ca 3d": 26, "Ni 3d": 11, "the rest": 36}, "states_at_the_fermi_level_per_eV_per_atom_of_its_element": {"Sr 4d": 0.76, "Ca 3d": 0.37, "Ni 3d": 0.31}}, "structure": {"cell": {"a": 5.467, "c": 5.29}, "sites": [["Sr", "1a", 0, 0, 0], ["Ca", "2e", 0, 0.5, 0.5], ["Mg", "1c", 0.5, 0.5, 0], ["Ni", "1d", 0.5, 0.5, 0.5]], "relaxed_in": "r²SCAN", "starting_structure": "a calculated one from the Alexandria database"}, "ground_state": {"method": "r²SCAN", "program": "our DFT code", "energy_above_hull_meV_per_atom": 97, "magnetic_order": "ferromagnetic"}, "notes_on_the_results": {"notes": ["Within 1.5 eV of the Fermi level the density of states, per eV and atom and averaged over about 0.1 eV, is highest (3.75) at the lower end of that range. Within 1.5 eV of the Fermi level it is lowest (0.56) at −0.85 eV."]}, "run_times": {"this_property": ["Our DFT code, r²SCAN single point with density of states, 2 runs (5 atoms, 7×7×7 k-mesh, 1,872-point k-mesh for the density of states, spin-polarised): 22 to 37 s each on 16 vCPUs.", "Of these, the runs added for the analysis of the shells (methods run: r²SCAN) used 9.9 vCPU-minutes.", "Of these, the runs added for the analysis of the Fermi level (methods run: r²SCAN) used 5.9 vCPU-minutes.", "A calculation may also rest on runs that weren't added for it."]}}